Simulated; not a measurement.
{"formula": "Na3Zn2O4", "space_group": "Pnnm", "property": "plasma frequency and Fermi velocity", "method": {"name": "r²SCAN", "program": "The DFT code and BoltzTraP2 26.3.1", "known_error": "In our tests on 28 metals, its plasma frequencies missed the measured ones by 13% in the median and were mostly too high, most of all in the magnets Fe and FeSn, at 1.7 and 2.6 times the measured."}, "notes": ["BoltzTraP2 interpolated the bands from 429 irreducible k-points. The sums over the Fermi surface are at 300 K, without spin–orbit coupling. The plasma frequency is Drude's, unscreened. All electrons are taken to have one mean free path λ, which isn't calculated. Correlations that make electrons heavier are left out.", "These are the figures of the magnetic order that is given, and can change much with that order."], "caution": "The crystal's structure or ground state is in some doubt; see the notes after the results.", "values": {"plasma_frequency_eV": 1.68, "rms_fermi_velocity_1e5_m_per_s": 1.88, "resistivity_times_mean_free_path_1e-16_ohm_m2": 34.5, "lowest_plasma_frequency_eV": 0.44, "highest_plasma_frequency_eV": 2.67, "resistivity_times_mean_free_path_along_best_axis_1e-16_ohm_m2": 14.2, "resistivity_times_mean_free_path_along_worst_axis_1e-16_ohm_m2": 455, "spin_polarisation_of_current_percent": -50}, "structure": {"cell": {"a": 5.492, "b": 12.97, "c": 3.11}, "sites": [["Na", "2a", 0, 0, 0], ["Na", "4g", 0.1961, 0.1946, 0], ["Zn", "4g", 0.1222, 0.4091, 0], ["O", "4g", 0.2224, 0.5587, 0], ["O", "4g", 0.2565, 0.8364, 0]], "relaxed_in": "r²SCAN", "starting_structure": "a calculated one from the Alexandria database"}, "ground_state": {"method": "r²SCAN", "program": "dft", "energy_above_hull_meV_per_atom": 62, "magnetic_order": "ferromagnetic", "kind_of_order_is_decided_in_this_method": false}, "notes_on_the_results": {"notes": ["The plasma frequency is 2.67 eV along c, 1.07 along a and 0.44 along b, with a root mean square of 1.68.", "The resistivity times λ is 14.2 × 10⁻¹⁶ Ω m² along c, 70.2 along a and 455 along b, with a harmonic mean of 34.5.", "The mean plasma frequency is 0.84 eV for the majority spin and 1.45 eV for the minority spin, which add in squares. In these sums the two spins have 0.09 and 0.29 states per eV and atom, with root-mean-square velocities of 1.94 and 1.86 × 10⁵ m/s. With one relaxation time, the current's spin polarisation is 50%, in favour of the minority spin.", "The remaining notes are on the crystal's structure and ground state.", "The magnetic order is undecided, since the lowest states are too close to rank with confidence. DFT often gives a metal weak moments that the real one lacks, so this one's may not be real.", "The crystal's carriers and moments are those of holes in its anions' p bands. A functional without exact exchange spreads such holes too far, and so can a hybrid on the same symmetric structure. A real crystal would probably trap them, on single anions or in bonds between two, and not be a magnetic metal."]}, "run_times": {"this_property": ["r²SCAN single point with band energies, 5 runs (18 atoms, 420 k-points, spin-polarised): from 12 s (bands at 72 k-points) to 55 s (bands at 320 k-points) on 16 vCPUs, summing to 2.4 min.", "BoltzTraP2, band interpolation and Boltzmann transport, 3 runs (18 atoms, 20 bands): from 6 s (72 irreducible k-points) to 8 s (180 irreducible k-points) on 4 vCPUs (Intel Xeon), summing to 21 s.", "Together these used 40 vCPU-minutes."]}}